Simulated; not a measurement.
{"formula": "Rb4Ce3BiTe8", "space_group": "R-3m", "property": "Bader charges", "method": {"name": "r²SCAN+rVV10, with Bader's analysis of the density", "program": "our DFT code", "known_error": "In our tests on over 100 crystals, our DFT code's and VASP's mean charges of an element differed by 0.01 e in the median, and by about 0.3 e at most, in perchlorates, where our DFT code's match a calculation with all the electrons."}, "notes": ["Sites are numbered by element in the order of the structure's list, and are given only where an element's atoms differ by 0.05 e or more.", "A Bader charge is not an oxidation state: in a salt it's usually smaller, and in an alloy it also counts how the atoms share the space.", "Our own script averages the atoms' charges, and gives any maximum of the density on a bond between two like atoms of a non-metal or metalloid to those atoms.", "The values leave out spin–orbit coupling.", "The remaining notes are on the crystal's structure and ground state.", "r²SCAN leaves the 4f electron of trivalent Ce at the Fermi level, which can make an insulator a metal. A partly filled 4f shell has several states in r²SCAN, and a calculation can end in one that is up to 0.1 eV per atom above the lowest.", "With spin–orbit coupling a gap in r²SCAN+rVV10 is usually too narrow, so it needn't be nearer the real one than the gap without.", "r²SCAN+rVV10 can choose the wrong magnetic order, or give one to a crystal that really has none."], "caution": "The crystal's structure or ground state is in some doubt; see the notes after the results.", "structure": {"cell": {"a": 9.301, "c": 25.256}, "sites": [["Rb", "3a", 0, 0, 0], ["Rb", "9e", 0.5, 0, 0], ["Ce", "9d", 0.5, 0, 0.5], ["Bi", "3b", 0, 0, 0.5], ["Te", "6c", 0, 0, 0.2362], ["Te", "18h", 0.1648, 0.8352, 0.569]], "relaxed_in": "r²SCAN+rVV10", "starting_structure": "a calculated one from the Alexandria database"}, "values": {"mean_charges_e": {"Rb": 0.78, "Ce": 1.72, "Bi": 0.92, "Te": -1.15}, "charges_of_unlike_sites_e": {"Te1": -1.25, "Te2": -1.12}, "mean_basin_volumes_Å3": {"Rb": 30.2, "Ce": 23.1, "Bi": 27.1, "Te": 51.7}}, "ground_state": {"method": "r²SCAN+rVV10", "program": "our DFT code", "energy_above_hull_meV_per_atom": 6, "magnetic_order": "ferromagnetic", "kind_of_order_is_decided_in_this_method": false}, "notes_on_the_results": {"notes": ["The remaining notes are on the crystal's structure and ground state.", "The magnetic order is undecided, since the states that were compared may fill their orbitals differently.", "Beside the open 4f shell of trivalent Ce, the gap in r²SCAN+rVV10 usually opens at the 4f levels, and one of this size was typically a third of HSE06's in our tests."]}, "run_times": {"this_property": ["Our DFT code, r²SCAN+rVV10 single point with Bader charges (16 atoms, 4×4×4 k-mesh, spin-polarised): 64 s on 16 vCPUs (AMD EPYC)."]}}